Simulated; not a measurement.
{"material": "amorphous SiO₂/largely crystalline HfO₂ with an oxide layer of 75% Tc and 25% Ge", "family": "dipole layers between amorphous silica and largely crystalline hafnia", "design": {"dopant": "Ge", "codopant": "Tc", "share": 75}, "added_cations_1e14_per_cm2": {"Ge": 1.81, "Tc": 5.44}, "method": "Learned potentials made this structure. NEP89 quenched the two films, and PET-MAD relaxed them, and then, with every mass set to 25 u, melted the middle of the stack at 5000 K, held it at 3200 K for 4.5 ps, cooled it to 1400 K in 9 ps and then to 100 K, and relaxed it. r²SCAN at 500 eV (PAW, Γ point, dipole correction) then relaxed it for up to 12 steps, towards 0.12 eV/Å. Atoms tagged 0 stayed where the potentials put them, and those tagged 2 moved as one body. The undoped stacks' and crystalline oxides' values were calculated beforehand in the DFT code, with the same PAW files. A threshold shift is the vacuum step of a blank, which is the same stack with a layer of HfO₂, less this stack's. In trials with Tc alone, no chain of bonds joined the silica to the hafnia in 8 of 11 cells. The shift of such a cell is that of two separate faces with the oxide between them, and not of a bonded gate stack.", "check_against_measurements": "This method missed its check: for six elements, differences between mean shifts were 0.32 V off, where 0.25 was allowed and predicting no change gives 0.44. That supports a large change's direction, and not its size. The other quantities are unchecked. No measured shift was compared for Ge. No measured shift was compared for Tc.", "limits": "There is no silicon channel, gate metal or fixed charge, and the layer was put at the interface by hand. The potentials have no explicit long-range electrostatics. PET-MAD's energies favour large dipoles more than r²SCAN's do, so it probably exaggerates differences between layers. The slab's free faces can set its gap. The melt's height is fixed by an assumed volume for each oxide, which the added thickness mostly repeats.", "note": "This is one small glass. Its step scatters from glass to glass by 0.6 to 1.2 V, depending on the layer, so only the mean of many is a prediction. A state's shares are as the DFT code divides it among the atoms, and another division would give other shares.", "zero_of_the_shifts": "The blank only adds HfO₂ to HfO₂, which should shift nothing, yet its vacuum step lies 0.26 ± 0.05 V from that of the stack with no layer, for an unknown cause. So the zero of these shifts is unsure by about that much, and those from the blank were mostly more negative than the measured ones.", "left_out_of_the_mean_because": "the gap was under 0.2 eV", "r2SCAN": {"vacuum_step_hafnia_less_silica_eV": 0.752, "slab_gap_eV": 0.146, "highest_filled_state_shares": {"O": 0.95, "Si": 0.0, "Hf": 0.05, "Tc": 0.0, "Ge": 0.0}, "lowest_empty_state_shares": {"O": 0.46, "Si": 0.0, "Hf": 0.04, "Tc": 0.5, "Ge": 0.0}, "threshold_shift_V": -2.17, "largest_force_left_eV_per_angstrom": 1.414, "dopants": {"Ge": {"effective_coordination_number": 3.97, "oxygen_bond_angstrom": 1.751, "share_of_its_oxygens_on_Si": 0.25, "share_of_its_oxygens_on_Hf": 0.62}, "Tc": {"effective_coordination_number": 4.17, "oxygen_bond_angstrom": 1.741, "share_of_its_oxygens_on_Si": 0.0, "share_of_its_oxygens_on_Hf": 0.73}}, "Si_O_Si_bridges": 47, "oxygens_on_one_Si": 2, "O_O_bonds": 0}, "structure_from_the_learned_potentials": {"cell_angstrom": [10.5, 10.5, 32.0], "elements": "O O O O O O Si O O O O O Si Si O O Si O O Si O O Si Si O O O Si O Si Si O O O O O Si O O O Si O O Si Si Si O Si Si Si Si Si O O Si Si O O O O O Si O O Si O O O O O O O Hf O Hf Hf O Hf Hf Hf O Hf O O O O O O O Hf Hf O Hf Hf O O O O Hf O O O Hf O O O O Hf O O O O O Hf O O O Hf Hf Hf O Hf O O O Hf Hf O O O O O O O O O O Hf Hf O O O Hf O O Tc O O O Ge O O O O O Tc O O O O Tc O Ge Tc O O O O O O O O O O O Tc Tc", "tags": "110111010000111101000011111101010110011010100010111110011111100110000001211121212222122121212111212211212112111221112111122221221122122221211122111111111111111111111111111111111", "positions_angstrom": [[8.308, 1.122, 11.558], [2.873, 0.167, 12.807], [5.738, 10.232, 6.467], [4.808, 7.209, 13.317], [2.967, 5.257, 13.461], [4.428, 1.026, 10.879], [6.43, 6.566, 7.695], [0.489, 6.132, 12.238], [1.25, 0.537, 7.58], [0.655, 1.933, 5.46], [3.642, 8.702, 6.905], [6.142, 5.999, 9.217], [5.928, 3.102, 12.982], [5.064, 6.734, 10.181], [10.053, 1.343, 9.271], [5.365, 9.849, 12.713], [0.728, 7.141, 8.096], [2.286, 1.978, 9.559], [9.621, 7.134, 5.549], [8.644, 1.46, 8.434], [10.139, 5.967, 7.853], [3.02, 0.403, 5.787], [4.375, 5.714, 12.846], [9.516, 0.742, 12.586], [7.252, 8.101, 13.153], [6.283, 2.934, 11.403], [9.409, 8.081, 11.516], [10.416, 6.066, 13.771], [0.461, 9.756, 5.354], [5.771, 8.301, 12.579], [0.999, 1.764, 8.616], [4.355, 5.711, 11.22], [2.16, 6.698, 7.444], [0.816, 7.278, 9.741], [8.78, 3.628, 11.584], [4.944, 6.432, 6.981], [1.363, 0.512, 5.963], [7.739, 2.481, 9.31], [9.096, 9.937, 13.416], [7.773, 0.113, 8.208], [3.339, 0.732, 9.727], [8.379, 9.39, 6.038], [7.35, 3.056, 13.758], [7.14, 9.61, 7.095], [4.124, 10.233, 6.844], [3.674, 7.267, 7.616], [4.901, 1.892, 13.335], [10.28, 2.947, 6.444], [0.422, 7.466, 11.292], [8.816, 8.392, 13.017], [1.764, 10.052, 11.789], [7.762, 2.534, 10.901], [9.511, 4.714, 13.862], [0.056, 8.493, 7.5], [9.87, 8.713, 6.048], [4.401, 0.61, 12.46], [0.44, 0.482, 11.889], [1.422, 8.504, 12.063], [5.396, 4.569, 13.341], [9.551, 7.393, 14.057], [10.334, 1.088, 20.616], [9.252, 5.818, 6.497], [8.962, 2.128, 6.982], [5.774, 7.926, 11.003], [8.808, 3.456, 13.198], [9.746, 4.379, 5.853], [3.961, 7.389, 9.211], [6.796, 8.162, 7.758], [7.65, 5.815, 6.902], [4.055, 0.388, 8.338], [0.745, 3.134, 7.76], [2.378, 10.042, 10.282], [5.252, 6.494, 25.116], [7.333, 9.14, 20.989], [0.763, 2.527, 19.462], [2.171, 5.373, 21.301], [5.251, 2.61, 26.589], [6.837, 7.613, 22.436], [3.501, 3.906, 26.219], [3.5, 0.449, 19.279], [1.752, 2.61, 26.591], [7.002, 9.157, 26.217], [0.002, 0.127, 24.831], [7.001, 2.656, 24.635], [0.465, 9.077, 19.965], [5.254, 7.862, 26.587], [5.251, 10.302, 26.641], [1.874, 1.277, 23.012], [3.499, 2.655, 24.634], [6.618, 8.043, 19.308], [3.501, 9.156, 26.217], [4.961, 0.625, 17.567], [6.999, 3.906, 26.219], [1.28, 10.482, 21.594], [5.137, 6.796, 23.036], [5.616, 3.155, 16.714], [3.501, 0.128, 24.827], [5.393, 9.254, 22.398], [8.749, 6.492, 25.117], [0.005, 7.906, 24.63], [1.554, 0.686, 18.418], [9.837, 9.535, 22.116], [0.002, 9.154, 26.218], [3.099, 9.786, 20.905], [3.502, 5.378, 24.83], [9.079, 1.721, 22.896], [4.933, 9.463, 15.339], [1.751, 6.492, 25.115], [0.963, 3.818, 22.485], [7.134, 5.648, 17.203], [0.339, 6.549, 20.827], [8.752, 7.861, 26.588], [8.751, 10.303, 26.646], [9.124, 9.991, 20.221], [0.174, 2.941, 17.616], [6.534, 6.706, 20.663], [0.002, 2.654, 24.637], [0.044, 7.364, 18.975], [0.058, 7.705, 22.527], [10.486, 2.442, 15.78], [0.244, 0.546, 15.944], [5.252, 1.243, 25.116], [3.502, 7.905, 24.632], [1.751, 5.052, 26.642], [5.251, 5.052, 26.643], [3.497, 2.307, 22.293], [1.751, 1.242, 25.118], [8.753, 2.611, 26.592], [3.161, 9.233, 18.058], [8.758, 4.407, 23.087], [8.748, 5.052, 26.645], [7.0, 5.378, 24.829], [1.798, 6.518, 23.015], [7.005, 7.907, 24.631], [1.751, 7.86, 26.586], [7.004, 0.13, 24.829], [1.752, 10.301, 26.644], [3.524, 8.105, 22.417], [0.0, 3.906, 26.221], [0.949, 5.931, 15.014], [7.03, 0.724, 15.618], [8.701, 6.974, 22.939], [8.753, 1.243, 25.12], [10.499, 5.378, 24.831], [3.348, 2.501, 18.132], [5.924, 0.255, 21.348], [4.785, 1.54, 20.557], [3.385, 4.892, 16.369], [9.705, 5.594, 18.042], [0.297, 10.25, 17.527], [9.606, 3.434, 20.72], [5.199, 1.222, 22.849], [8.645, 8.044, 19.158], [1.645, 3.193, 15.0], [7.412, 1.012, 21.084], [3.258, 7.576, 17.617], [4.884, 4.636, 18.85], [2.041, 6.577, 18.359], [2.36, 1.707, 20.577], [4.868, 7.18, 18.153], [9.785, 3.259, 22.448], [1.621, 4.239, 19.767], [2.273, 4.793, 14.979], [5.95, 10.229, 16.443], [5.396, 9.803, 19.75], [3.303, 6.946, 20.871], [3.626, 4.153, 21.918], [1.718, 8.963, 22.825], [9.695, 2.086, 13.59], [9.284, 0.157, 18.311], [6.803, 8.996, 17.343], [3.169, 7.473, 15.95], [8.692, 3.562, 16.073], [0.549, 8.539, 17.345], [7.862, 3.572, 18.754], [4.303, 3.796, 17.536], [8.391, 4.56, 17.514]]}, "structure_after_r2SCAN": {"cell_angstrom": [10.5, 10.5, 32.0], "elements": "O O O O O O Si O O O O O Si Si O O Si O O Si O O Si Si O O O Si O Si Si O O O O O Si O O O Si O O Si Si Si O Si Si Si Si Si O O Si Si O O O O O Si O O Si O O O O O O O Hf O Hf Hf O Hf Hf Hf O Hf O O O O O O O Hf Hf O Hf Hf O O O O Hf O O O Hf O O O O Hf O O O O O Hf O O O Hf Hf Hf O Hf O O O Hf Hf O O O O O O O O O O Hf Hf O O O Hf O O Tc O O O Ge O O O O O Tc O O O O Tc O Ge Tc O O O O O O O O O O O Tc Tc", "tags": "110111010000111101000011111101010110011010100010111110011111100110000001211121212222122121212111212211212112111221112111122221221122122221211122111111111111111111111111111111111", "positions_angstrom": [[8.347, 1.067, 11.574], [2.897, 0.174, 12.809], [5.738, 10.232, 6.467], [4.835, 7.179, 13.286], [3.03, 5.146, 13.454], [4.451, 1.007, 10.891], [6.43, 6.566, 7.695], [0.515, 6.126, 12.222], [1.25, 0.537, 7.58], [0.655, 1.933, 5.46], [3.642, 8.702, 6.905], [6.142, 5.999, 9.217], [6.0, 3.084, 13.026], [5.062, 6.727, 10.185], [10.059, 1.329, 9.254], [5.352, 9.818, 12.763], [0.728, 7.141, 8.096], [2.293, 1.967, 9.551], [9.621, 7.134, 5.549], [8.644, 1.46, 8.434], [10.139, 5.967, 7.853], [3.02, 0.403, 5.787], [4.409, 5.675, 12.844], [9.552, 0.708, 12.619], [7.281, 8.08, 13.097], [6.346, 2.905, 11.447], [9.457, 8.106, 11.527], [10.467, 6.05, 13.769], [0.461, 9.756, 5.354], [5.784, 8.286, 12.569], [0.999, 1.764, 8.616], [4.376, 5.69, 11.215], [2.16, 6.698, 7.444], [0.82, 7.282, 9.733], [8.855, 3.56, 11.619], [4.944, 6.432, 6.981], [1.363, 0.512, 5.963], [7.765, 2.466, 9.341], [9.119, 9.915, 13.469], [7.773, 0.113, 8.208], [3.354, 0.73, 9.741], [8.379, 9.39, 6.038], [7.427, 3.023, 13.8], [7.14, 9.61, 7.095], [4.124, 10.233, 6.844], [3.674, 7.267, 7.616], [4.953, 1.877, 13.356], [10.28, 2.947, 6.444], [0.454, 7.465, 11.299], [8.847, 8.377, 13.029], [1.794, 10.036, 11.805], [7.818, 2.493, 10.942], [9.532, 4.728, 13.823], [0.056, 8.493, 7.5], [9.87, 8.713, 6.048], [4.43, 0.604, 12.482], [0.458, 0.437, 11.89], [1.482, 8.481, 12.059], [5.486, 4.573, 13.324], [9.587, 7.372, 14.054], [11.383, 0.8, 20.833], [9.252, 5.818, 6.497], [8.962, 2.128, 6.982], [5.756, 7.941, 10.985], [8.901, 3.403, 13.244], [9.746, 4.379, 5.853], [3.961, 7.389, 9.211], [6.796, 8.162, 7.758], [7.65, 5.815, 6.902], [4.055, 0.388, 8.338], [0.745, 3.134, 7.76], [2.399, 10.041, 10.29], [6.347, 5.933, 25.139], [8.327, 8.785, 21.098], [1.626, 2.2, 19.466], [3.155, 4.908, 21.186], [6.346, 2.049, 26.612], [7.934, 7.134, 22.451], [4.596, 3.345, 26.242], [4.464, 0.218, 19.242], [2.847, 2.05, 26.614], [8.098, 8.596, 26.24], [1.097, -0.434, 24.854], [8.096, 2.095, 24.658], [1.463, 8.898, 19.897], [6.349, 7.301, 26.61], [6.346, 9.741, 26.664], [3.033, 0.725, 23.012], [4.594, 2.094, 24.657], [7.681, 7.688, 19.27], [4.596, 8.595, 26.24], [6.347, 0.844, 17.89], [8.094, 3.345, 26.242], [2.382, 10.021, 21.533], [6.263, 6.26, 23.04], [5.801, 3.397, 16.041], [4.596, -0.433, 24.85], [6.334, 8.75, 22.37], [9.844, 5.931, 25.14], [1.1, 7.346, 24.653], [2.461, 0.481, 18.397], [10.932, 9.047, 22.104], [1.097, 8.593, 26.241], [4.024, 9.348, 20.543], [4.598, 4.818, 24.853], [10.01, 1.179, 22.956], [6.449, 10.281, 15.333], [2.846, 5.931, 25.138], [1.93, 3.179, 22.254], [8.107, 6.034, 17.655], [1.443, 6.27, 20.777], [9.847, 7.3, 26.611], [9.846, 9.742, 26.669], [10.104, 9.756, 20.361], [0.68, 2.627, 17.72], [7.606, 6.374, 20.612], [1.097, 2.093, 24.66], [1.108, 7.208, 18.994], [1.142, 7.236, 22.573], [10.682, 2.102, 15.973], [0.985, 0.328, 15.968], [6.348, 0.682, 25.139], [4.598, 7.344, 24.655], [2.846, 4.491, 26.665], [6.346, 4.491, 26.666], [4.539, 1.877, 22.342], [2.846, 0.681, 25.141], [9.848, 2.05, 26.614], [4.316, 9.353, 17.568], [9.89, 3.834, 23.107], [9.843, 4.491, 26.668], [8.095, 4.817, 24.852], [2.883, 5.996, 22.993], [8.1, 7.346, 24.654], [2.846, 7.3, 26.609], [8.099, -0.431, 24.852], [2.847, 9.741, 26.667], [4.582, 7.429, 22.494], [1.095, 3.345, 26.244], [1.043, 5.92, 14.971], [8.637, 1.206, 16.319], [9.78, 6.473, 22.907], [9.848, 0.683, 25.143], [11.594, 4.818, 24.854], [4.175, 2.159, 17.882], [6.903, -0.223, 21.386], [5.781, 1.107, 20.625], [3.282, 4.612, 16.361], [10.693, 5.41, 18.183], [1.195, 10.042, 17.53], [10.416, 2.998, 20.621], [6.321, 0.734, 22.854], [9.696, 7.841, 19.225], [1.51, 3.113, 14.866], [8.38, 0.615, 21.062], [4.318, 7.625, 17.511], [5.336, 4.586, 18.448], [3.199, 6.721, 18.482], [3.366, 1.381, 20.558], [5.878, 7.232, 18.132], [10.743, 2.642, 22.327], [2.611, 3.881, 19.542], [2.238, 4.644, 14.92], [7.357, 10.589, 16.726], [6.43, 9.473, 19.74], [4.399, 6.399, 20.864], [4.564, 3.706, 21.909], [2.85, 8.482, 22.723], [9.746, 2.02, 13.622], [10.262, -0.043, 18.466], [7.921, 9.09, 17.378], [4.239, 7.137, 15.922], [9.228, 3.841, 16.247], [1.527, 8.35, 17.296], [8.566, 3.669, 18.933], [4.624, 3.683, 17.242], [9.177, 4.689, 17.767]]}, "run_times": ["melt and quench of 2 cells with the learned potential PET-MAD, 64 runs (177 atoms): 2,318 to 9,558 s each on 4 vCPUs (AMD EPYC, Intel Xeon).", "r²SCAN relaxation, 124 runs (177 atoms): 171 to 2,116 s each on 16 vCPUs (AMD EPYC, Intel Xeon).", "HSE06 single point, 3 runs (177 atoms): 938 to 993 s each on 16 vCPUs (AMD EPYC)."]}